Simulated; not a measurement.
{"formula": "Mn2NiGe", "space_group": "P4/mmm", "property": "magnetic ground state among collinear orders", "method": {"name": "r²SCAN", "program": "dft", "known_error": "On metals of V to Ni other than oxides and halides in our tests, it told rightly whether a magnet has a net moment or is an antiferromagnet in 82 of 96, made strong magnets' net moments 14% too large on average, and gave moments to 13 of 22 that have no magnetic order. Its competing phases and elements may have used any of our builds. Put on one zero, their energies agreed within 0.13 meV per atom in nine of ten, but about one magnetic run in fifty ended in another state."}, "notes": ["The moments are spins alone, and a site's is that within a sphere whose radius is about 0.4 of its atom's shortest bond.", "Plain r²SCAN's moments in the antiferromagnetic metals that we tested were about right where the measured ones are large, but 1 to 2 μB too high where those are about 2 μB or less. Plain r²SCAN also gives moments, small or large, to many metals that have no magnetic order.", "r²SCAN's large moments on Mn made several metals' volumes over 5% too large in our tests."], "caution": "Some of these results are doubtful; see the notes after them.", "values": {"magnetic_order": "antiferromagnetic", "kind_of_order_is_decided_in_this_method": true, "net_moment_μB_per_formula_unit": 0.0, "site_moments_μB": {"Mn": [3.6, -3.6], "Ge": [0.11, -0.11, 0.0]}, "list_of_orders": [{"order": "the ground state's order (spins opposed in half of the Mn–Mn pairs at 2.68 Å, none at 3.69 Å and half at 3.79 Å)", "energy_meV_per_magnetic_atom": -83}, {"order": "spins opposed in half of the Mn–Mn pairs at 2.68 Å, all at 3.69 Å and half at 3.79 Å", "energy_meV_per_magnetic_atom": -53}, {"order": "parallel spins", "energy_meV_per_magnetic_atom": 0}, {"order": "spins opposed in all of the Mn–Mn pairs at 2.68 Å, all at 3.69 Å and none at 3.79 Å", "energy_meV_per_magnetic_atom": 10.8}]}, "structure": {"cell": {"a": 3.773, "c": 3.675}, "sites": [["Mn", "2e", 0, 0.5, 0.5], ["Ni", "1a", 0, 0, 0], ["Ge", "1c", 0.5, 0.5, 0]], "relaxed_in": "r²SCAN", "starting_structure": "a calculated one from the Alexandria database"}, "ground_state": {"method": "r²SCAN", "program": "dft", "energy_above_hull_meV_per_atom": 42}, "notes_on_the_results": {"notes": ["By their coarse meshes of k-points, the list's energies can be several meV off.", "Spins are opposed in half of the Mn–Mn pairs at 2.67 Å and in none at 3.68 Å.", "This is the lowest state found from ten collinear starts. The list's distances and energies, per Mn, are from rougher runs with fewer k-points, on the structure relaxed from parallel spins. With the two compared states relaxed and with the full k-points, this state lies 85 meV per Mn below parallel spins. The list leaves out further states, from +21 up.", "In its magnetic order, a distortion shifts atoms by up to 0.02 Å, which is averaged out in the structure that is given."]}}